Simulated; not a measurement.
{"formula": "NaScW2O8", "space_group": "P2/c", "property": "electric field gradients and quadrupole couplings", "method": {"name": "r²SCAN", "program": "dft", "known_error": "In our tests on 74 crystals, 83 quadrupole couplings of various elements lay typically 10% from the measured ones, and within 25% four times in five, though small ones can be far off."}, "notes": ["The gradients are for atoms at rest. Vzz is the tensor's principal value of largest size. A coupling is the size of eQVzz/h, for the isotope's tabulated quadrupole moment Q (Stone, IAEA, INDC(NDS)-0833, 2021). A site's number counts its element's sites in the structure's order.", "Spin–orbit coupling is left out, which can move the gradients at and beside W. In our tests it moved some heavy elements' by next to nothing, and Bi's in Bi₂Se₃ by over half.", "We haven't compared a gradient at W with measurement, so the known error doesn't cover it.", "The remaining notes are on the crystal's structure and ground state.", "In a wide-gap oxide of Ti, V, Nb, Ta, Mo or W, the gap in r²SCAN is typically 0 to 15% below the measured edge of absorption, by our tests."], "caution": "Some of these results are doubtful; see the notes after them.", "values": {"sites": {"Na": {"Vzz_1e21_V_per_m2": -0.71, "asymmetry": 0.08, "Vzz_axis": "at 40° to its shortest bond (to O)", "isotope": "23Na", "quadrupole_coupling_size_MHz": 1.78, "highest_NQR_line_MHz": 0.893}, "Sc": {"Vzz_1e21_V_per_m2": 2.61, "asymmetry": 0.8, "isotope": "45Sc", "quadrupole_coupling_size_MHz": 13.9, "highest_NQR_line_MHz": 2.77}, "W": {"Vzz_1e21_V_per_m2": 17.5, "asymmetry": 1.0}, "O1": {"Vzz_1e21_V_per_m2": -2.25, "asymmetry": 0.42, "isotope": "17O", "quadrupole_coupling_size_MHz": 1.39, "highest_NQR_line_MHz": 0.405}, "O2": {"Vzz_1e21_V_per_m2": 2.93, "asymmetry": 0.33, "isotope": "17O", "quadrupole_coupling_size_MHz": 1.81, "highest_NQR_line_MHz": 0.533}, "O3": {"Vzz_1e21_V_per_m2": 3.2, "asymmetry": 0.95, "isotope": "17O", "quadrupole_coupling_size_MHz": 1.98, "highest_NQR_line_MHz": 0.528}, "O4": {"Vzz_1e21_V_per_m2": -2.94, "asymmetry": 0.82, "isotope": "17O", "quadrupole_coupling_size_MHz": 1.82, "highest_NQR_line_MHz": 0.495}}}, "structure": {"cell": {"a": 10.032, "b": 5.785, "c": 5.015, "beta": 91}, "sites": [["Na", "2e", 0, 0.1875, 0.25], ["Sc", "2f", 0.5, 0.1829, 0.25], ["W", "4g", 0.2569, 0.3186, 0.75], ["O", "4g", 0.1422, 0.125, 0.62], ["O", "4g", 0.1666, 0.4077, 0.0553], ["O", "4g", 0.3692, 0.3862, 0.4457], ["O", "4g", 0.3855, 0.1244, 0.9009]], "relaxed_in": "r²SCAN", "starting_structure": "a calculated one from the Materials Project"}, "ground_state": {"method": "r²SCAN", "program": "dft", "energy_above_hull_meV_per_atom": 7, "magnetic_order": "none"}, "notes_on_the_results": {"notes": ["Where the asymmetry is near 1, Vzz's sign and axis say little.", "The remaining notes are on the crystal's structure and ground state.", "The crystal lies 7 meV per atom above another structure of this formula, one built by analogy with a form of LiScW₂O₈, in space group C2/c."]}, "run_times": {"this_property": ["r²SCAN single point with electric field gradients (24 atoms, 140 k-points): 12 s on 16 vCPUs (Intel Xeon)."]}}